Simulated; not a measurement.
{"subject": "Diffusion of one Ni adatom at a close-packed step of Pd(100)", "series": ["Adatoms at a close-packed step of Pd(100), in which the adatom changes", "Ni adatoms at a close-packed step of metals' fcc (100) faces, in which the substrate's metal changes"], "substrate": "The cell has Pd₈₀ and one adatom, in 10.96 × 12.56 Å at 84°, and is 23.5 Å high. It was cut from the fcc crystal (a = 3.875 Å in PBEsol), with close-packed rows along x, and its lowest 40 atoms are held. The slab is the vicinal (9 1 1) face, whose straight steps have no kinks and lie only four or five rows apart. The clean slab was relaxed in each semilocal method, also from one random shake, which found nothing lower by over 0.02 eV. No other reconstruction was tried, whatever the real face does.", "method": {"PBEsol": "Plane-wave PAW in the DFT code, with a cutoff of 420 eV (the middle of a smooth one), 3 × 3 k-points centred on Γ, Gaussian smearing of 0.15 eV extrapolated to zero, and a dipole correction. Spin is collinear, with a free moment. Each site and saddle is converged to 0.03 eV/Å on DFT's own forces, and each saddle's DFT curvature along its path is negative or nearly zero, unless a doubt says otherwise. Forces had an SCF tolerance of 1e-6 eV an atom, which is looser than the default. Each energy had the default, and the program's search for lower electronic states. In a magnetic slab that search keeps the order of the slab's moments.", "r²SCAN+rVV10": "Converged in the same way at its own lattice constant (+0.4%), with a cutoff of 510 eV. Its points began at PBEsol's, and it had no search of its own for other sites or paths.", "RPBE": "Converged in the same way at its own lattice constant (+2.7%), with a cutoff of 420 eV. Its points began at PBEsol's, and it had no search of its own for other sites or paths.", "search": "The learned potential PET-OMat-S v1.0.0, corrected to this case's 28 PBEsol points, proposed the structures. From 20 unlike places it found 4 sites and traced 6 paths between sites, and 1 exchange with one surface atom, of which DFT followed the lowest if it came within about 0.6 eV of the hops. Every energy here is DFT's, but which sites a saddle joins, and the stability of each point in other directions, rest on that corrected potential.", "left_out": "The energies have no zero-point or thermal part, and no spin–orbit coupling. The cell is neutral, and the surface has no defects but those named."}, "known_errors": ["Against 5 measured barriers along steps, r²SCAN+rVV10's median error is 35% (0.27 eV), and against 10 measured Ehrlich–Schwoebel barriers it is 0.15 eV (120% of their mean size), with 0.68 eV the worst. PBEsol's are 39% and 136%, and RPBE's 30% and 98%. Always guessing the median measured value would err by 18% and 0.05 eV (44%), so both miss our marks. It was noticed afterwards that one measured descent probably counts from a trap at the step's brink. Counted so, r²SCAN+rVV10's median error falls to 0.10 eV (85%), which still misses. Real steps have kinks, at which descent can be easier. On flat faces, mostly of metals, r²SCAN+rVV10's barriers have a median error of 26% against 87 measurements, which misses our mark of 20%.", "Against 26 measured adsorption energies of metal atoms, nearly all on metals, r²SCAN+rVV10's median error is 26% (0.53 eV; always guessing the measured median gives 15%), and it binds too strongly in 21. That misses our mark of 10%.", "A harder search from other starts, begun on another potential, was made for 7 random cases of this sort (1 slower one had not ended, and may do worse). It changed none of 27 barriers by over 0.03 eV, and 1 more had a value in only one of the searches. Rearranged structures are only met by chance, and it met one over 0.1 eV below the usual search's lowest in none of those cases.", "In 4 random cases at steps, one more layer with a finer k-mesh and more vacuum changed barriers by a mean of 0.02 eV (4% of their mean size) and at most 0.05 eV, and adsorption energies by a mean of 0.01 eV (1% or less of their mean size) and at most 0.01 eV. It changed one case's Ehrlich–Schwoebel barriers by more, from +0.09 to -0.06 eV by a hop, and from -0.07 to -0.16 by exchange. Wider terraces weren't tried. "], "meanings": "An adsorption energy is from the clean slab and the free atom, and is negative where the atom binds. The terrace's hop runs along the step, between the first and second rows behind the edge's own. A barrier for descending counts from the lowest site at the brink, or from the terrace's if the brink has none. An Ehrlich–Schwoebel barrier is the descent's saddle less that of the terrace's hop. In an exchange the adatom takes the place of an atom of the edge, and pushes it out to the step's foot. Exchange on the terrace and along the foot isn't covered, though on some (100) faces it is the terrace's easier move.", "doubts": ["Some of these results are doubtful; see the notes after them."], "energies_eV": {"barrier for hopping on the terrace": {"PBEsol": 0.969, "r²SCAN+rVV10": 0.891, "RPBE": 0.82}, "barrier for hopping along the step's foot": {"PBEsol": 0.653, "r²SCAN+rVV10": 0.575, "RPBE": 0.538}, "barrier for descending by a hop": {"PBEsol": 1.211, "r²SCAN+rVV10": 1.166, "RPBE": 1.013}, "Ehrlich–Schwoebel barrier, by a hop": {"PBEsol": 0.282, "r²SCAN+rVV10": 0.364, "RPBE": 0.225}, "barrier for descending by exchange": {"PBEsol": 0.569, "r²SCAN+rVV10": 0.57, "RPBE": 0.482}, "Ehrlich–Schwoebel barrier, by exchange": {"PBEsol": -0.36, "r²SCAN+rVV10": -0.232, "RPBE": -0.306}, "energy at the step's foot, from the terrace": {"PBEsol": -0.385, "r²SCAN+rVV10": -0.376, "RPBE": -0.3}, "adsorption energy at the step's foot": {"PBEsol": -4.897, "r²SCAN+rVV10": -4.572, "RPBE": -3.689}}, "agreement_between_methods": ["The barrier for hopping along the step's foot spans 0.115 eV among these 3 methods, or 20% of their mean size.", "The adsorption energy at the step's foot spans 1.208 eV among these 3 methods, or 28% of their mean size.", "Of descent by a hop and descent by exchange, descent by exchange is lower in PBEsol, r²SCAN+rVV10 and RPBE.", "They agree on the sign of each energy that more than one of them gives."], "rates_per_second": {"about": "At 25, 100, 250 and 400 °C, for crossing one copy of that saddle from the site that its barrier counts from, by transition-state theory with no tunnelling or recrossing. Every method takes PBEsol's prefactors, which treat the adatom alone, on a held slab, as a quantum harmonic oscillator. The prefactors haven't been checked against measurements, and an error of 0.1 eV in a barrier changes a rate 49-fold at 25 °C and 5.6-fold at 400 °C.", "hopping on the terrace": {"prefactor": "4.0e12, 3.9e12, 3.9e12, 3.9e12 (from vibrations of 4.7, 4.8 and 5.4 THz at the site, and 5.0 and 6.3 THz across the saddle)", "PBEsol": "1.6e-4, 3.2e-1, 1.8e3, 2.2e5", "r²SCAN+rVV10": "3.4e-3, 3.6e0, 1.0e4, 8.4e5", "RPBE": "5.4e-2, 3.3e1, 4.9e4, 2.8e6", "fastest_over_slowest": "3.3e2, 1.0e2, 27, 13"}, "hopping along the step's foot": {"prefactor": "5.4e12, 5.4e12, 5.4e12, 5.4e12 (from vibrations of 4.4, 4.7 and 5.8 THz at the site, and 3.4 and 6.6 THz across the saddle)", "PBEsol": "5.0e1, 8.2e3, 2.8e6, 6.9e7", "r²SCAN+rVV10": "1.0e3, 9.3e4, 1.6e7, 2.7e8", "RPBE": "4.4e3, 2.9e5, 3.5e7, 5.0e8", "fastest_over_slowest": "88, 36, 13, 7.3"}, "descending by a hop": {"prefactor": "4.3e12, 4.3e12, 4.3e12, 4.3e12 (from vibrations of 4.7, 4.8 and 5.6 THz at the site, and 4.7 and 6.3 THz across the saddle)", "PBEsol": "1.5e-8, 1.9e-4, 9.2e0, 3.7e3", "r²SCAN+rVV10": "8.4e-8, 7.7e-4, 2.5e1, 7.9e3", "RPBE": "3.3e-5, 8.9e-2, 7.4e2, 1.1e5", "fastest_over_slowest": "2.2e3, 4.7e2, 81, 30"}, "descending by exchange": {"prefactor": "4.0e12, 3.9e12, 3.9e12, 3.9e12 (assumed to be that for hopping on the terrace, so these rates may be tenfold off or more)", "PBEsol": "9.5e2, 8.1e4, 1.3e7, 2.2e8", "r²SCAN+rVV10": "9.2e2, 7.9e4, 1.3e7, 2.1e8", "RPBE": "2.8e4, 1.2e6, 8.9e7, 9.6e8", "fastest_over_slowest": "31, 15, 7, 4.6"}}, "sites_and_saddles_in_PBEsol": {"terrace site": {"nearest_neighbours_A": "2 Pd at 2.42, 2 Pd at 2.43", "distance_beyond_the_edge's_row_A": -4.04, "height_over_the_edge's_row_A": 1.48, "most_displaced_atom_of_the_slab": "Pd, by 0.07 Å", "adatom's_Bader_charge_e": 0.26, "adatom's_Hirshfeld_moment_muB": 1.06, "cell's_moment_muB": 4.93, "change_in_the_work_function_eV": -0.14, "atoms_around_the_adatom_A": "Ni 0.00 0.00 0.00; Pd -1.41 -1.18 -1.57; Pd 1.41 -1.18 -1.57; Pd 1.41 1.59 -1.17; Pd -1.41 1.59 -1.17; Pd 0.00 0.49 -3.24"}, "saddle on the terrace": {"energy_over_the_terrace_site_eV": 0.969, "nearest_neighbours_A": "1 Pd at 2.30, 1 Pd at 2.31", "distance_beyond_the_edge's_row_A": -4.03, "height_over_the_edge's_row_A": 1.78, "most_displaced_atom_of_the_slab": "Pd, by 0.14 Å", "adatom's_Bader_charge_e": 0.25, "adatom's_Hirshfeld_moment_muB": 1.02, "cell's_moment_muB": 4.2, "change_in_the_work_function_eV": -0.25, "adatom's_rough_share_of_the_motion_along_the_path": 0.95, "atoms_around_the_adatom_A": "Ni 0.00 0.00 0.00; Pd 0.00 -1.22 -1.96; Pd 0.00 1.73 -1.52; Pd -2.72 -1.10 -1.86; Pd 2.72 1.59 -1.46; Pd -2.72 1.60 -1.46; Pd 2.73 -1.11 -1.86; Pd -1.37 0.53 -3.56; Pd 1.37 0.53 -3.56"}, "site at the brink": {"energy_over_the_terrace_site_eV": 0.041, "nearest_neighbours_A": "2 Pd at 2.42, 2 Pd at 2.43", "distance_beyond_the_edge's_row_A": -1.32, "height_over_the_edge's_row_A": 1.46, "most_displaced_atom_of_the_slab": "Pd, by 0.06 Å", "adatom's_Bader_charge_e": 0.24, "adatom's_Hirshfeld_moment_muB": 1.04, "cell's_moment_muB": 5.62, "change_in_the_work_function_eV": -0.14, "atoms_around_the_adatom_A": "Ni 0.00 0.00 0.00; Pd -1.41 -1.17 -1.58; Pd 1.41 -1.17 -1.58; Pd -1.40 1.57 -1.21; Pd 1.40 1.57 -1.21; Pd 0.00 0.53 -3.26"}, "saddle of the descent by a hop": {"energy_over_the_terrace_site_eV": 1.252, "nearest_neighbours_A": "2 Pd at 2.31", "distance_beyond_the_edge's_row_A": 0.69, "height_over_the_edge's_row_A": 1.65, "most_displaced_atom_of_the_slab": "Pd, by 0.10 Å", "adatom's_Bader_charge_e": 0.23, "adatom's_Hirshfeld_moment_muB": 1.05, "cell's_moment_muB": 4.36, "change_in_the_work_function_eV": -0.28, "adatom's_rough_share_of_the_motion_along_the_path": 0.98, "atoms_around_the_adatom_A": "Ni 0.00 0.00 0.00; Pd 1.47 -0.41 -1.74; Pd -1.47 -0.41 -1.73; Pd 0.00 1.35 -3.18; Pd 1.37 -3.08 -2.09; Pd -1.38 -3.08 -2.09; Pd 0.00 -1.41 -3.76"}, "saddle of the descent by exchange": {"energy_over_the_terrace_site_eV": 0.609, "nearest_neighbours_A": "2 Pd at 2.30, 1 Pd at 2.37, 1 Pd at 2.46, 1 Pd at 2.52", "distance_beyond_the_edge's_row_A": -1.02, "height_over_the_edge's_row_A": 0.62, "most_displaced_atom_of_the_slab": "Pd, by 1.01 Å, with its neighbours 1 Ni at 2.30, 1 Pd at 2.54, 1 Pd at 2.65, 1 Pd at 2.67 Å", "adatom's_Bader_charge_e": 0.25, "adatom's_Hirshfeld_moment_muB": 0.96, "cell's_moment_muB": 6.24, "change_in_the_work_function_eV": -0.02, "adatom's_rough_share_of_the_motion_along_the_path": 0.45, "atoms_around_the_adatom_A": "Ni 0.00 0.00 0.00; Pd -1.16 1.98 -0.03; Pd -1.08 -1.88 -0.77; Pd 2.00 1.20 -0.41; Pd 0.45 0.10 -2.41; Pd 1.82 -1.57 -0.75; Pd -2.20 0.11 -2.36; Pd 0.47 2.82 -1.94; Pd -3.66 1.16 -0.44; Pd 0.43 -2.62 -2.87; Pd 3.20 0.10 -2.51; Pd -3.72 -1.55 -0.81"}, "site at the step's foot": {"energy_over_the_terrace_site_eV": -0.385, "nearest_neighbours_A": "2 Pd at 2.41, 2 Pd at 2.51, 1 Pd at 2.61", "distance_beyond_the_edge's_row_A": 2.7, "height_over_the_edge's_row_A": -0.32, "most_displaced_atom_of_the_slab": "Pd, by 0.11 Å", "adatom's_Bader_charge_e": 0.28, "adatom's_Hirshfeld_moment_muB": 1.05, "cell's_moment_muB": 6.27, "change_in_the_work_function_eV": -0.06, "atoms_around_the_adatom_A": "Ni 0.00 0.00 0.00; Pd 1.44 -0.97 -1.67; Pd -1.44 -0.97 -1.67; Pd -1.38 1.73 -1.19; Pd 1.38 1.73 -1.19; Pd 0.00 -2.61 -0.08; Pd 0.00 0.64 -3.34; Pd -2.75 -2.72 -0.08; Pd 2.75 -2.72 -0.09"}, "saddle along the step's foot": {"energy_over_the_terrace_site_eV": 0.267, "nearest_neighbours_A": "1 Pd at 2.30, 1 Pd at 2.57, 1 Pd at 2.58, 1 Pd at 2.60", "distance_beyond_the_edge's_row_A": 2.3, "height_over_the_edge's_row_A": 0.13, "most_displaced_atom_of_the_slab": "Pd, by 0.26 Å", "adatom's_Bader_charge_e": 0.28, "adatom's_Hirshfeld_moment_muB": 1.05, "cell's_moment_muB": 5.05, "change_in_the_work_function_eV": -0.09, "adatom's_rough_share_of_the_motion_along_the_path": 0.9, "atoms_around_the_adatom_A": "Ni 0.00 0.00 0.00; Pd -0.01 -0.55 -2.23; Pd 1.34 -2.15 -0.44; Pd -1.36 -2.15 -0.44; Pd -0.01 2.11 -1.52; Pd 2.73 -0.44 -1.97; Pd -2.75 -0.45 -1.97; Pd 2.72 2.21 -1.61; Pd -2.74 2.20 -1.61; Pd -0.01 -3.26 -2.53; Pd 1.38 1.13 -3.75; Pd -1.39 1.13 -3.75"}}, "clean_surface": {"work_function_eV": {"PBEsol": 5.15, "r²SCAN+rVV10": 5.07, "RPBE": 4.82}, "largest_Hirshfeld_moment_of_an_atom_muB": {"PBEsol": 0.0, "r²SCAN+rVV10": 0.48, "RPBE": 0.33}}, "free_atom": {"moment_muB": {"PBEsol": 2.0, "r²SCAN+rVV10": 2.0, "RPBE": 2.0}}, "notes_on_the_results": {"doubts": ["The clean slab is magnetic in r²SCAN+rVV10 (up to 0.48 μB on an atom) and RPBE (up to 0.33 μB on an atom), but not in PBEsol. That magnetism may be an error of the functional, which its values then carry."]}, "run_times": ["r²SCAN+rVV10 relaxation of a bulk metal in the DFT code (1 atoms): 9 s on 8 vCPUs (AMD EPYC).", "r²SCAN+rVV10 relaxation of a clean slab (80 atoms): 90 s on one H100.", "PBEsol relaxation of a bulk metal in the DFT code (1 atoms): 7 s on 8 vCPUs (AMD EPYC).", "PBEsol relaxation of a clean slab, 2 runs (80 atoms): 15 to 28 s each on one H100.", "search for sites and paths on the learned potential PET-OMat-S v1.0.0 (81 atoms): 188 s on 8 vCPUs (AMD EPYC).", "PBEsol single points that steer the search in the DFT code, 7 runs (81 atoms): 18 to 26 s each on one H100.", "search for sites and paths on the learned potential PET-OMat-S v1.0.0, corrected to the DFT points so far, 2 runs (81 atoms): 251 to 376 s each on 8 vCPUs (AMD EPYC, Intel Xeon).", "PBEsol points that settle a minimum, and its search for lower states, in the DFT code, 3 runs (81 atoms): 31 to 41 s each on one H100.", "PBEsol points that settle a saddle, and its search for lower states, in the DFT code, 4 runs (81 atoms): 37 to 63 s each on one H100.", "PBEsol single point of a clean slab, with the search for lower states, in the DFT code (80 atoms): 31 s on one H100.", "PBEsol states of a free atom in the DFT code (1 atoms): 58 s on 8 vCPUs (AMD EPYC).", "PBEsol single points for the adatom's vibrations in the DFT code, 6 runs (81 atoms): 33 to 47 s each on one H100.", "r²SCAN+rVV10 single point of a clean slab, with the search for lower states, in the DFT code (80 atoms): 32 s on one H100.", "r²SCAN+rVV10 states of a free atom in the DFT code (1 atoms): 150 s on 8 vCPUs (AMD EPYC).", "r²SCAN+rVV10 points that settle a minimum, and its search for lower states, in the DFT code, 3 runs (81 atoms): 59 to 100 s each on one H100.", "r²SCAN+rVV10 points that settle a saddle, and its search for lower states, in the DFT code, 4 runs (81 atoms): 73 to 141 s each on one H100.", "RPBE relaxation of a bulk metal in the DFT code (1 atoms): 12 s on 8 vCPUs (AMD EPYC).", "RPBE relaxation of a clean slab, 2 runs (80 atoms): 16 to 27 s each on one H100.", "RPBE single point of a clean slab, with the search for lower states, in the DFT code (80 atoms): 23 s on one H100.", "RPBE states of a free atom in the DFT code (1 atoms): 18 s on 8 vCPUs (AMD EPYC).", "RPBE points that settle a minimum, and its search for lower states, in the DFT code, 3 runs (81 atoms): 47 to 57 s each on one H100.", "RPBE points that settle a saddle, and its search for lower states, in the DFT code, 4 runs (81 atoms): 49 to 77 s each on one H100."]}